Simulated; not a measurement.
{"series": "Responses to fields and strains: GaN with n Li on cation sites and 2n Hf on cation sites, in a cell of 48 formula units, stress-free", "what_changes": "the number n", "about": "These values are gathered from the members' own records, and the series may have further members that aren't given here. A pair of members is compared in the methods that have both. The methods disagree on it if two put it in opposite orders, each by more than any stated margin, and it's otherwise too close to tell if one is within that margin. Signs are counted likewise. A percentage is null where the mean size is within the margin. Agreement between methods doesn't show that they're right.", "quantities": [{"quantity": "the wurtzite phase's static permittivity along c", "methods_and_checks": ["DFT, for one domain at 0 K, from structures that the learned potential PET-MAD proposed. Each functional has its own relaxations. Against measurements, the static permittivity of stress-free cells in r²SCAN+rVV10 had errors of +0 to +1% (2 values) in GaN."], "members": [{"member": "n = 0 (Ga48N48)", "r²SCAN+rVV10": 10.54, "r²SCAN": 10.63, "PBEsol": 11.19, "LDA": 10.7, "HSE06": 10.28}, {"member": "n = 1 (Ga45Hf2LiN48)", "r²SCAN+rVV10": 11.03, "r²SCAN": 11.12, "PBEsol": 11.72, "LDA": 11.24, "HSE06": 10.79}, {"member": "n = 2 (Ga42Hf4Li2N48)", "r²SCAN+rVV10": 11.39, "r²SCAN": 11.47, "PBEsol": 12.09, "LDA": 11.63, "HSE06": 11.16}, {"member": "n = 4 (Ga36Hf8Li4N48)", "r²SCAN+rVV10": 12.32, "r²SCAN": 12.31, "PBEsol": 13.08, "LDA": 12.76, "HSE06": 12.07}, {"member": "n = 6 (Ga30Hf12Li6N48)", "r²SCAN+rVV10": 16.83, "r²SCAN": 16.2, "PBEsol": 18.45, "LDA": 18.33, "HSE06": 16.82}], "agreement": {"margin": 0.05, "all methods": {"on_each_member's_sign": {"agree": 5, "disagree": 0}, "on_each_pair's_order": {"agree": 10, "disagree": 0}}, "r²SCAN against r²SCAN+rVV10": {"on_each_member's_sign": {"agree": 5, "disagree": 0}, "on_each_pair's_order": {"agree": 10, "disagree": 0}, "mean_difference": -0.076, "mean_absolute_difference_as_percent_of_the_mean_size": 1.4, "mean_absolute_difference_in_changes_between_members_as_percent_of_their_mean_size": 11.1}, "PBEsol against r²SCAN+rVV10": {"on_each_member's_sign": {"agree": 5, "disagree": 0}, "on_each_pair's_order": {"agree": 10, "disagree": 0}, "mean_difference": 0.884, "mean_absolute_difference_as_percent_of_the_mean_size": 7.1, "mean_absolute_difference_in_changes_between_members_as_percent_of_their_mean_size": 14.5}, "LDA against r²SCAN+rVV10": {"on_each_member's_sign": {"agree": 5, "disagree": 0}, "on_each_pair's_order": {"agree": 10, "disagree": 0}, "mean_difference": 0.51, "mean_absolute_difference_as_percent_of_the_mean_size": 4.1, "mean_absolute_difference_in_changes_between_members_as_percent_of_their_mean_size": 21.0}, "HSE06 against r²SCAN+rVV10": {"on_each_member's_sign": {"agree": 5, "disagree": 0}, "on_each_pair's_order": {"agree": 10, "disagree": 0}, "mean_difference": -0.198, "mean_absolute_difference_as_percent_of_the_mean_size": 1.6, "mean_absolute_difference_in_changes_between_members_as_percent_of_their_mean_size": 3.7}}}, {"quantity": "the wurtzite phase's e33, in C/m²", "methods_and_checks": ["DFT, for one domain at 0 K, from structures that the learned potential PET-MAD proposed. Each functional has its own relaxations. This quantity wasn't checked against measurements in GaN."], "members": [{"member": "n = 0 (Ga48N48)", "r²SCAN+rVV10": 0.79, "r²SCAN": 0.73, "PBEsol": 0.75, "LDA": 0.81, "HSE06": 0.77}, {"member": "n = 1 (Ga45Hf2LiN48)", "r²SCAN+rVV10": 0.93, "r²SCAN": 0.85, "PBEsol": 0.88, "LDA": 0.95, "HSE06": 0.9}, {"member": "n = 2 (Ga42Hf4Li2N48)", "r²SCAN+rVV10": 1.02, "r²SCAN": 0.95, "PBEsol": 0.98, "LDA": 1.05, "HSE06": 1.0}, {"member": "n = 4 (Ga36Hf8Li4N48)", "r²SCAN+rVV10": 1.59, "r²SCAN": 1.47, "PBEsol": 1.56, "LDA": 1.69, "HSE06": 1.54}, {"member": "n = 6 (Ga30Hf12Li6N48)", "r²SCAN+rVV10": 2.76, "r²SCAN": 2.44, "PBEsol": 2.84, "LDA": 2.88, "HSE06": 2.69}], "agreement": {"margin": 0.015, "all methods": {"on_each_member's_sign": {"agree": 5, "disagree": 0}, "on_each_pair's_order": {"agree": 10, "disagree": 0}}, "r²SCAN against r²SCAN+rVV10": {"on_each_member's_sign": {"agree": 5, "disagree": 0}, "on_each_pair's_order": {"agree": 10, "disagree": 0}, "mean_difference": -0.13, "mean_absolute_difference_as_percent_of_the_mean_size": 9.2, "mean_absolute_difference_in_changes_between_members_as_percent_of_their_mean_size": 12.4}, "PBEsol against r²SCAN+rVV10": {"on_each_member's_sign": {"agree": 5, "disagree": 0}, "on_each_pair's_order": {"agree": 10, "disagree": 0}, "mean_difference": -0.016, "mean_absolute_difference_as_percent_of_the_mean_size": 3.4, "mean_absolute_difference_in_changes_between_members_as_percent_of_their_mean_size": 5.9}, "LDA against r²SCAN+rVV10": {"on_each_member's_sign": {"agree": 5, "disagree": 0}, "on_each_pair's_order": {"agree": 10, "disagree": 0}, "mean_difference": 0.058, "mean_absolute_difference_as_percent_of_the_mean_size": 4.1, "mean_absolute_difference_in_changes_between_members_as_percent_of_their_mean_size": 6.1}, "HSE06 against r²SCAN+rVV10": {"on_each_member's_sign": {"agree": 5, "disagree": 0}, "on_each_pair's_order": {"agree": 10, "disagree": 0}, "mean_difference": -0.038, "mean_absolute_difference_as_percent_of_the_mean_size": 2.7, "mean_absolute_difference_in_changes_between_members_as_percent_of_their_mean_size": 2.8}}}, {"quantity": "the wurtzite phase's d33 with its plane clamped, in pm/V", "methods_and_checks": ["DFT, for one domain at 0 K, from structures that the learned potential PET-MAD proposed. Each functional has its own relaxations. This quantity wasn't checked against measurements in GaN."], "members": [{"member": "n = 0 (Ga48N48)", "r²SCAN+rVV10": 1.96, "r²SCAN": 1.82, "PBEsol": 1.96, "LDA": 1.98, "HSE06": 1.92}, {"member": "n = 1 (Ga45Hf2LiN48)", "r²SCAN+rVV10": 2.54, "r²SCAN": 2.37, "PBEsol": 2.57, "LDA": 2.59, "HSE06": 2.5}, {"member": "n = 2 (Ga42Hf4Li2N48)", "r²SCAN+rVV10": 3.04, "r²SCAN": 2.84, "PBEsol": 3.1, "LDA": 3.11, "HSE06": 3.02}, {"member": "n = 4 (Ga36Hf8Li4N48)", "r²SCAN+rVV10": 6.2, "r²SCAN": 5.69, "PBEsol": 6.45, "LDA": 6.64, "HSE06": 6.02}, {"member": "n = 6 (Ga30Hf12Li6N48)", "r²SCAN+rVV10": 16.78, "r²SCAN": 14.88, "PBEsol": 18.94, "LDA": 17.05, "HSE06": 17.31}], "agreement": {"margin": 0.05, "all methods": {"on_each_member's_sign": {"agree": 5, "disagree": 0}, "on_each_pair's_order": {"agree": 10, "disagree": 0}}, "r²SCAN against r²SCAN+rVV10": {"on_each_member's_sign": {"agree": 5, "disagree": 0}, "on_each_pair's_order": {"agree": 10, "disagree": 0}, "mean_difference": -0.584, "mean_absolute_difference_as_percent_of_the_mean_size": 9.6, "mean_absolute_difference_in_changes_between_members_as_percent_of_their_mean_size": 11.6}, "PBEsol against r²SCAN+rVV10": {"on_each_member's_sign": {"agree": 5, "disagree": 0}, "on_each_pair's_order": {"agree": 10, "disagree": 0}, "mean_difference": 0.5, "mean_absolute_difference_as_percent_of_the_mean_size": 8.2, "mean_absolute_difference_in_changes_between_members_as_percent_of_their_mean_size": 13.6}, "LDA against r²SCAN+rVV10": {"on_each_member's_sign": {"agree": 5, "disagree": 0}, "on_each_pair's_order": {"agree": 10, "disagree": 0}, "mean_difference": 0.17, "mean_absolute_difference_as_percent_of_the_mean_size": 2.8, "mean_absolute_difference_in_changes_between_members_as_percent_of_their_mean_size": 3.2}, "HSE06 against r²SCAN+rVV10": {"on_each_member's_sign": {"agree": 5, "disagree": 0}, "on_each_pair's_order": {"agree": 10, "disagree": 0}, "mean_difference": 0.05, "mean_absolute_difference_as_percent_of_the_mean_size": 2.7, "mean_absolute_difference_in_changes_between_members_as_percent_of_their_mean_size": 4.3}}}, {"quantity": "the wurtzite phase's thickness coupling kt², in %", "methods_and_checks": ["DFT, for one domain at 0 K, from structures that the learned potential PET-MAD proposed. Each functional has its own relaxations. This quantity wasn't checked against measurements in GaN."], "members": [{"member": "n = 0 (Ga48N48)", "r²SCAN+rVV10": 1.6, "r²SCAN": 1.4, "PBEsol": 1.5, "LDA": 1.7, "HSE06": 1.6}, {"member": "n = 1 (Ga45Hf2LiN48)", "r²SCAN+rVV10": 2.4, "r²SCAN": 2.0, "PBEsol": 2.1, "LDA": 2.4, "HSE06": 2.3}, {"member": "n = 2 (Ga42Hf4Li2N48)", "r²SCAN+rVV10": 3.0, "r²SCAN": 2.6, "PBEsol": 2.8, "LDA": 3.1, "HSE06": 3.0}, {"member": "n = 4 (Ga36Hf8Li4N48)", "r²SCAN+rVV10": 8.3, "r²SCAN": 7.1, "PBEsol": 8.0, "LDA": 9.0, "HSE06": 8.0}, {"member": "n = 6 (Ga30Hf12Li6N48)", "r²SCAN+rVV10": 23.7, "r²SCAN": 20.2, "PBEsol": 24.8, "LDA": 23.2, "HSE06": 23.8}], "agreement": {"margin": 0.15, "all methods": {"on_each_member's_sign": {"agree": 5, "disagree": 0}, "on_each_pair's_order": {"agree": 10, "disagree": 0}}, "r²SCAN against r²SCAN+rVV10": {"on_each_member's_sign": {"agree": 5, "disagree": 0}, "on_each_pair's_order": {"agree": 10, "disagree": 0}, "mean_difference": -1.14, "mean_absolute_difference_as_percent_of_the_mean_size": 14.6, "mean_absolute_difference_in_changes_between_members_as_percent_of_their_mean_size": 14.8}, "PBEsol against r²SCAN+rVV10": {"on_each_member's_sign": {"agree": 5, "disagree": 0}, "on_each_pair's_order": {"agree": 10, "disagree": 0}, "mean_difference": 0.04, "mean_absolute_difference_as_percent_of_the_mean_size": 5.1, "mean_absolute_difference_in_changes_between_members_as_percent_of_their_mean_size": 6.0}, "LDA against r²SCAN+rVV10": {"on_each_member's_sign": {"agree": 5, "disagree": 0}, "on_each_pair's_order": {"agree": 10, "disagree": 0}, "mean_difference": 0.08, "mean_absolute_difference_as_percent_of_the_mean_size": 3.6, "mean_absolute_difference_in_changes_between_members_as_percent_of_their_mean_size": 5.0}, "HSE06 against r²SCAN+rVV10": {"on_each_member's_sign": {"agree": 5, "disagree": 0}, "on_each_pair's_order": {"agree": 10, "disagree": 0}, "mean_difference": -0.06, "mean_absolute_difference_as_percent_of_the_mean_size": 1.3, "mean_absolute_difference_in_changes_between_members_as_percent_of_their_mean_size": 1.8}}}, {"quantity": "the wurtzite phase's C33, in GPa", "methods_and_checks": ["DFT, for one domain at 0 K, from structures that the learned potential PET-MAD proposed. Each functional has its own relaxations. Against measurements, the stiffness of stress-free cells in r²SCAN+rVV10 had errors of −2 to +5% (5 values) in GaN."], "members": [{"member": "n = 0 (Ga48N48)", "r²SCAN+rVV10": 404.0, "r²SCAN": 399.0, "PBEsol": 382.0, "LDA": 409.0, "HSE06": 401.0}, {"member": "n = 1 (Ga45Hf2LiN48)", "r²SCAN+rVV10": 365.0, "r²SCAN": 361.0, "PBEsol": 344.0, "LDA": 368.0, "HSE06": 362.0}, {"member": "n = 2 (Ga42Hf4Li2N48)", "r²SCAN+rVV10": 336.0, "r²SCAN": 333.0, "PBEsol": 317.0, "LDA": 338.0, "HSE06": 333.0}, {"member": "n = 4 (Ga36Hf8Li4N48)", "r²SCAN+rVV10": 257.0, "r²SCAN": 258.0, "PBEsol": 242.0, "LDA": 254.0, "HSE06": 255.0}, {"member": "n = 6 (Ga30Hf12Li6N48)", "r²SCAN+rVV10": 165.0, "r²SCAN": 164.0, "PBEsol": 150.0, "LDA": 169.0, "HSE06": 155.0}], "agreement": {"margin": 1.5, "all methods": {"on_each_member's_sign": {"agree": 5, "disagree": 0}, "on_each_pair's_order": {"agree": 10, "disagree": 0}}, "r²SCAN against r²SCAN+rVV10": {"on_each_member's_sign": {"agree": 5, "disagree": 0}, "on_each_pair's_order": {"agree": 10, "disagree": 0}, "mean_difference": -2.4, "mean_absolute_difference_as_percent_of_the_mean_size": 0.9, "mean_absolute_difference_in_changes_between_members_as_percent_of_their_mean_size": 2.6}, "PBEsol against r²SCAN+rVV10": {"on_each_member's_sign": {"agree": 5, "disagree": 0}, "on_each_pair's_order": {"agree": 10, "disagree": 0}, "mean_difference": -18.4, "mean_absolute_difference_as_percent_of_the_mean_size": 6.0, "mean_absolute_difference_in_changes_between_members_as_percent_of_their_mean_size": 3.4}, "LDA against r²SCAN+rVV10": {"on_each_member's_sign": {"agree": 5, "disagree": 0}, "on_each_pair's_order": {"agree": 10, "disagree": 0}, "mean_difference": 2.2, "mean_absolute_difference_as_percent_of_the_mean_size": 1.1, "mean_absolute_difference_in_changes_between_members_as_percent_of_their_mean_size": 3.1}, "HSE06 against r²SCAN+rVV10": {"on_each_member's_sign": {"agree": 5, "disagree": 0}, "on_each_pair's_order": {"agree": 10, "disagree": 0}, "mean_difference": -4.2, "mean_absolute_difference_as_percent_of_the_mean_size": 1.4, "mean_absolute_difference_in_changes_between_members_as_percent_of_their_mean_size": 2.7}}}]}